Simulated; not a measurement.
{"formula": "YbNi5", "space_group": "P6/mmm", "property": "optical response and colour of a metal", "method": {"name": "r²SCAN", "program": "dft", "known_error": "In our tests on 21 metals, its reflectance near 633 nm missed the measured one by 4 percentage points in the median, but by 19 to 28 in copper, TiN and AuAl₂, and in an earlier test by 38 in VN."}, "notes": ["The spectrum is that of independent particles, without local fields or spin–orbit coupling. The free electrons' damping isn't calculated, but taken as 0.1 eV. The transitions between bands are smeared by 0.1 eV, and their lifetimes, which would smooth peaks and dips, are left out.", "A reflectance is a flat surface's at normal incidence, and the colour is that of its mirror reflection in daylight. They and ε are means over polarisations. The film is free-standing and has that mean ε, and the sunlight is AM1.5G. The sphere is far smaller than the wavelength, and a value for a range is a mean over photon energy.", "These are the figures of the magnetic order that is given, and can change much with that order. The plasma energy and colour can be far off if the moments are false. Correlation, which makes the electrons of a narrow f band heavier, is left out, so the real plasma energies are probably lower. r²SCAN misplaces the f levels of Yb, so the transitions from or to them are unreliable.", "The lowest plasmon is taken as the first energy at which ε₁ rises through zero with an ε₂ under 2, or under 5 if that zero is sharp. The strongest peak of energy loss can lie far higher. Over 8 eV ε₁ often grazes zero, so the plasmon can be many eV wide, and another zero could have counted. Its energy hasn't been tested against measurement.", "The remaining notes are on the crystal's structure and ground state.", "r²SCAN binds trivalent Yb too weakly, by about 0.6 eV for each Yb atom beyond its usual error, and divalent YbCl₂ by 0.4, in our tests against measurement. It also puts Yb's filled 4f levels too high, which narrows the gap of a compound of divalent Yb or closes it.", "r²SCAN can give a metal moments that are too large, or that the real one lacks, and can choose the wrong order."], "caution": "The crystal's structure or ground state is in some doubt; see the notes after the results.", "values": {"unscreened_plasma_energy_of_free_electrons_eV": 4.26, "least_unscreened_plasma_energy_over_polarisations_eV": 4.06, "polarisation_of_plasmon_and_onset": "along c", "lowest_plasmon_eV": 8.07, "interband_onset_eV": null, "reflectance_percent": {"450 nm": 58, "550 nm": 60, "633 nm": 64, "650 nm": 64}, "permittivity_at_633_nm": {"ε1": -8.7, "ε2": 21}, "interband_ε2": {"0.5 eV": 80, "0.75 eV": 55, "1 eV": 40, "1.25 eV": 30, "1.5 eV": 26, "2 eV": 20, "3 eV": 12, "5 eV": 5.9}, "plasmonic_quality_−ε1/ε2_at_633_nm": 0.41, "colour_CIELAB": {"L*": 82, "a*": 2, "b*": 2, "C*": 3}, "sunlight_absorbed_by_an_opaque_piece_percent": 34, "daylight_through_a_10_nm_film_percent": 24, "width_of_hyperbolic_range_eV": 0.0, "absorption_of_a_small_sphere_in_water_um2_per_um3": {"400 to 700 nm": 16, "700 to 1350 nm": 4.5}, "mean_interband_ε2_from_800_to_2500_nm": 43}, "structure": {"cell": {"a": 4.832, "c": 3.899}, "sites": [["Yb", "1a", 0, 0, 0], ["Ni", "2c", "1/3", "2/3", 0], ["Ni", "3g", 0.5, 0, 0.5]], "relaxed_in": "r²SCAN", "starting_structure": "a measured one from the Crystallography Open Database"}, "ground_state": {"method": "r²SCAN", "program": "dft", "energy_above_hull_meV_per_atom": 0, "magnetic_order": "ferromagnetic", "kind_of_order_is_decided_in_this_method": false}, "notes_on_the_results": {"notes": ["The free electrons' plasma energy is 4.26 eV (4.1 across c and 4.7 along c). The plasmon is given for light polarised along c, where the crystal conducts best. With the transitions between bands, the lowest plasmon lies at 8.07 eV, where that polarisation's ε₁ rises through zero and ε₂, with the free electrons' part, is 1.5.", "For light polarised along c, the ε₂ of the transitions between bands is already over 1 at 0.3 eV, the lowest energy that is looked at, so no onset is given. A clear window, in which it stays under 1 just above the plasmon, is looked for only where the plasmon lies under 5 eV.", "At 633 nm, depending on the polarisation, it reflects 63% across c and 66% along c, a contrast of 3 points.", "The absorption of a small sphere of it in water has no strong, clear peak between 0.5 and 5 eV, but rises to 86 μm² per μm³ by 5 eV. The sphere's plasmon needs ε₁ near −3.5 and a small ε₂.", "The remaining notes are on the crystal's structure and ground state.", "The magnetic order is undecided, since the lowest states are too close to rank with confidence.", "Spin–orbit coupling takes the ground state's density of states at the Fermi level from 1.52 to 1.94 per eV per atom. So large a change may come from a sharp peak, and is then unreliable."]}, "run_times": {"this_property": ["r²SCAN single point with independent-particle optics (6 atoms, 1,400 k-points, 56 empty bands, spin-polarised): 35 min on 4 vCPUs (AMD EPYC)."]}}